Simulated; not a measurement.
{"formula": "Cu2O", "space_group": "Pn-3m", "property": "a dopant's or impurity's charge states, levels and formation energy", "of": {"defect": "interstitial N"}, "series": ["Guests between the atoms in Cu2O (Pn-3m)", "N between the atoms in different crystals"], "results": {"r²SCAN": {"method": {"name": "r²SCAN supercell at one k-point, searched from several starting structures in PBEsol, with more supplied afterwards, corrected for its size, and set against HSE06's band edges, with the energies of the states that are stable or nearly so from a larger supercell of 120 atoms", "program": "VASP 6.6.1 for the supercells and the alignment of the band edges, and our DFT code for the host's permittivities, gap in HSE06 and competing phases, with our own scripts for the search, the relaxations and the size correction", "known_error": "As it's run here, against 10 measured levels of interstitials (all in Si or Ge), this method was 0.08 eV off on average, or 7% of the gap (18% at worst), where guessing mid-gap is 27% off. Any that it didn't find in the gap (2) count as at its edge. That passed our mark. The tests of the method as it's run here weren't blind: the calculation, and our rules for which values count, were refined after results on those cases had been seen, though nothing was fitted to them. Formation energies were checked only for 8 interstitial 3d metals in Si, and were 0.43 eV (16%) from measured ones on average, and mostly too low.", "formation_energies": "They are VASP's, all raised by 0.08 eV, which is our DFT code's difference from it on single points at a charge of 0, each with its own elements. That is because VASP's PAW files here are lighter."}, "values": {"host_band_gap_in_HSE06_eV": 2.03, "further_charges_may_be_stable": true, "transition_levels": [{"charges": "0/-1", "above_valence_band_eV": 1.24, "below_conduction_band_eV": 0.8}], "formation_energy_with_fermi_level_at_valence_band_top_eV": {"+2": 3.88, "+1": 3.2, "0": 3.18, "-1": 4.41, "-2": 6.62}, "formation_energy_with_fermi_level_in_mid_gap_eV": 3.18, "growth_for_these_energies": {"favours_the_defect": "most", "chemical_potentials_from_elements_at_0_K_eV": {"N": -1.03}, "in_equilibrium_with": ["N₂ gas at 1000 K and 1 bar"]}, "unpaired_electrons": {"0": 1, "-1": 0}, "capture_of_a_carrier": {"charge_before": -1, "captures": "hole", "zero_phonon_line_eV": 1.24, "relaxation_energy_eV": null, "mean_phonon_energy_meV": null, "huang_rhys_factor": null, "classical_barrier_to_nonradiative_capture_eV": null, "emission_peak_if_radiative_eV": null, "emission_width_at_300_K_eV": null}}, "bader_charges": {"method": "Bader's partition of r²SCAN's density in our DFT code, on VASP's structures and spins, in units of e. They are usually much smaller than formal charges.", "by_the_cell's_charge": {"0": {"guest": -1.13, "nearest_neighbours": [{"element": "Cu", "count": 4, "mean_charge": 0.68, "in_the_perfect_crystal": 0.57}]}, "−1": {"guest": -1.18, "nearest_neighbours": [{"element": "Cu", "count": 4, "mean_charge": 0.62, "in_the_perfect_crystal": 0.57}]}}}, "second_code": {"method": "Our DFT code repeated the stable states in r²SCAN as single points on VASP's structures and spins, with its own PAW files and its own energies of the elements. It then searched each for a lower electronic state, with the spin free and the atoms held. The structures, the band edges, any change in a larger supercell and any hydrogen-like estimate are taken from the first calculation, so those aren't checked.", "levels_above_valence_band": {"(0/−1)": {"VASP_eV": 1.24, "dft_eV": 1.26, "difference_as_percent_of_the_gap": 1.0}}, "formation_energy_from_the_elements_in_mid_gap": {"VASP_eV": 2.07, "dft_eV": 2.15, "difference_as_percent": 3.8}, "search_by_charge": {"0": "It found no state more than 0.05 eV lower.", "−1": "It found no state more than 0.05 eV lower."}}, "g0w0": {"method": "Our DFT code ran G₀W₀ from r²SCAN, without spin–orbit coupling, on the host's own cell, with a k-mesh of 4×4×4, and on the defect's closed shells, with the supercell's 54 sites and one k-point. A closed shell's quasiparticle gives the level with the atoms held, and our own code corrects that for the cell's size, taking its charge as a point. VASP's energy of the relaxation that follows is added where an electron leaves, and subtracted where one arrives. A level that takes several electrons at once is the mean of its steps. These levels weren't converged in the cell's size or checked against measurements, and a d or f level can depend strongly on the functional from which G₀W₀ starts.", "host's_gap_eV": 1.7, "levels": {"(0/−1)": {"r²SCAN's_level_as_percent_of_HSE06's_gap": 61, "doubt": "Our DFT code warned of this quasiparticle, or it mixes several of r²SCAN's orbitals.", "G₀W₀'s_level_above_its_valence_band_eV": 1.01, "as_percent_of_its_gap": 59, "steps": [{"from_charge": -1, "to_charge": 0, "G₀W₀'s_level_with_the_atoms_held_eV": 0.88, "r²SCAN's_relaxation_energy_eV": 0.1, "change_in_a_larger_supercell_eV": 0.03, "doubt": "With the atoms held in the first supercell, the carrier may be mixed with its band, so this relaxation energy isn't settled, and the level is less sure."}]}}}}, "HSE06": {"method": {"name": "HSE06 supercell at one k-point, with the atoms relaxed from where r²SCAN left them after a search in PBEsol, and from the structures that were supplied afterwards, and corrected for its size, with r²SCAN's changes of energy in a larger supercell of 120 atoms", "program": "Our DFT code, after the semilocal runs in VASP 6.6.1, with our own scripts for the search, the relaxations and the size correction", "known_error": "As it's run here, against 9 measured levels of interstitials (all in Si or Ge), this method was 0.13 eV off on average, or 12% of the gap (28% at worst), where guessing mid-gap is 26% off. Any that it didn't find in the gap (2) count as at its edge. That missed our pass mark, since it lacked over a fifth of the levels. It gave no value for 1 more. The tests of the method as it's run here weren't blind: the calculation, and our rules for which values count, were refined after results on those cases had been seen, though nothing was fitted to them."}, "values": {"host_band_gap_eV": 2.03, "further_charges_may_be_stable": true, "transition_levels": [{"charges": "+1/0", "above_valence_band_eV": 0.13}, {"charges": "0/-1", "above_valence_band_eV": 1.1, "below_conduction_band_eV": 0.94}], "capture_of_a_carrier": {"charge_before": -1, "captures": "hole", "zero_phonon_line_eV": 1.1, "relaxation_energy_eV": 0.18, "mean_phonon_energy_meV": 47, "huang_rhys_factor": 3.8, "classical_barrier_to_nonradiative_capture_eV": 1.2, "emission_peak_if_radiative_eV": 0.92, "emission_width_at_300_K_eV": 0.25}}}, "DD-RSH-CAM": {"method": {"name": "DD-RSH-CAM supercell at one k-point, with the atoms relaxed from where r²SCAN left them after a search in PBEsol, and also from where the other hybrid did, and from the structures that were supplied afterwards, and corrected for its size, with r²SCAN's changes of energy in a larger supercell of 120 atoms", "program": "Our DFT code, after the semilocal runs in VASP 6.6.1, with our own scripts for the search, the relaxations and the size correction", "known_error": "As it's run here, against 9 measured levels of interstitials (all in Si or Ge), this method was 0.23 eV off on average, or 20% of the gap (54% at worst), and mostly too high, where guessing mid-gap is 26% off. Any that it didn't find in the gap (2) count as at its edge. That missed our pass mark, since it lacked over a fifth of the levels. It gave no value for 1 more. The tests of the method as it's run here weren't blind: the calculation, and our rules for which values count, were refined after results on those cases had been seen, though nothing was fitted to them."}, "values": {"host_band_gap_eV": 2.34, "stable_charges": null, "transition_levels": [{"charges": "+1/0", "above_valence_band_eV": null, "below_conduction_band_eV": null}]}}}, "formation_energy_from_the_elements_in_mid_gap": {"about": "The guest comes from its element at 0 K, and any atom that it replaces returns to its own, so no compound limits their chemical potentials. The Fermi level is in the middle of HSE06's gap, and each method has its own lowest charge there. The elements have r²SCAN's structures and magnetic orders in each method, but for weak moments and moves worth under 0.05 eV, and any change that r²SCAN found in a larger supercell is added in each, unless the notes on HSE06 say otherwise. Unless it's noted otherwise, the r²SCAN and rev-vdW-DF2 values are VASP's, shifted by our DFT code's difference from it on single points in r²SCAN. The HSE06 value comes from the same code and supercells as its levels, with no dispersion forces. The rev-vdW-DF2 value comes from single points in VASP on r²SCAN's structures and spins, at each charge within 0.5 eV of the lowest in r²SCAN. HSE06's and rev-vdW-DF2's formation energies haven't been checked against measurements.", "r²SCAN": {"program": "VASP, shifted towards our DFT code", "charge": 0, "energy_eV": 2.15}, "HSE06": {"program": "our DFT code", "charge": 0, "energy_eV": 3.51, "by_charge_with_fermi_level_at_valence_band_top_eV": {"+1": 3.38, "0": 3.51, "−1": 4.6}}, "rev-vdW-DF2": {"program": "VASP, shifted towards our DFT code", "charge": 0, "energy_eV": 2.17}, "agreement": {"on_the_sign": "they agree", "spread_eV": 1.36, "spread_as_percent_of_the_mean_size": 52}}, "explaining_quantities": {"about": "These are for the first supercell, and the charges that came out stable, except those whose energy is only an estimate. Each functional relaxes from the last one's structure, and stops once it's predicted to gain under 8 meV more (16 in r²SCAN, after its first step), so distances may be a few hundredths of an Å off its own minimum, or still the last one's. One k-point can split bonds that should be equal, by as much as 6% for a soft centre in a narrow gap, and so a splitting of that size doesn't show a real distortion. A guest's move off its site may be false too. Orbitals are Kohn–Sham ones at the supercell's one k-point, which misses the band edges, and count from that functional's own valence-band top with no correction for the cell's charge, so they aren't transition levels. The nearest atoms needn't all be bonded.", "host_band_edges_on_r²SCAN's_structure_with_the_mean_potentials_aligned": {"r²SCAN": {"valence_band_top_eV": 0.0, "conduction_band_bottom_eV": 0.79}, "HSE06": {"conduction_band_bottom_eV": 1.21}}, "host_static_permittivity_in_r²SCAN_principal_values": [9.2, 9.2, 9.2], "r²SCAN": {"moments_and_shares": "within VASP's atomic spheres", "by_charge": {"0": {"nearest_atoms_Å": {"Cu": [1.78, 1.79, 1.86, 1.86]}, "largest_move_of_a_host_atom_Å": 1.97, "the_cell's_moment_μB": 1, "moment_on_the_guest_μB": 0.08, "highest_filled_orbital": {"eV": 0.01, "percent_on_the_guest": 0}, "lowest_empty_orbital": {"eV": 0.25, "percent_on_the_guest": 5}}, "-1": {"nearest_atoms_Å": {"Cu": [1.78, 1.79, 1.84, 1.85]}, "largest_move_of_a_host_atom_Å": 2.05, "the_cell's_moment_μB": 0, "highest_filled_orbital": {"eV": 0.16, "percent_on_the_guest": 5}, "lowest_empty_orbital": {"eV": 0.74, "percent_on_the_guest": 8}}}}, "HSE06": {"moments_and_shares": "Hirshfeld's and Voronoi's, in our DFT code", "by_charge": {"+1": {"largest_move_of_a_host_atom_Å": 0.43, "the_cell's_moment_μB": 0, "highest_filled_orbital": {"eV": -0.21, "percent_on_the_guest": 0}, "lowest_empty_orbital": {"eV": 1.73, "percent_on_the_guest": 20}}, "0": {"nearest_atoms_Å": {"Cu": [1.8, 1.8, 1.85, 1.86]}, "largest_move_of_a_host_atom_Å": 2.02, "the_cell's_moment_μB": 1, "moment_on_the_guest_μB": 0.17, "highest_filled_orbital": {"eV": 0.15, "percent_on_the_guest": 8}, "lowest_empty_orbital": {"eV": 1.52, "percent_on_the_guest": 5}}, "-1": {"nearest_atoms_Å": {"Cu": [1.8, 1.8, 1.85, 1.85]}, "largest_move_of_a_host_atom_Å": 2.01, "the_cell's_moment_μB": 0, "highest_filled_orbital": {"eV": 0.27, "percent_on_the_guest": 5}, "lowest_empty_orbital": {"eV": 1.87, "percent_on_the_guest": 7}}}}, "DD-RSH-CAM": {"moments_and_shares": "Hirshfeld's and Voronoi's, in our DFT code", "by_charge": {"+2": {"is_settled": false, "nearest_atoms_Å": {"Cu": [1.89, 1.89]}, "largest_move_of_a_host_atom_Å": 0.47, "the_cell's_moment_μB": 1, "moment_on_the_guest_μB": 0.01, "highest_filled_orbital": {"eV": 1.0, "percent_on_the_guest": 1}, "lowest_empty_orbital": {"eV": 2.61, "percent_on_the_guest": 1}}, "+1": {"is_settled": false, "nearest_atoms_Å": {"Cu": [1.89, 1.89, 1.89]}, "largest_move_of_a_host_atom_Å": 0.47, "the_cell's_moment_μB": 2, "moment_on_the_guest_μB": 0.22, "highest_filled_orbital": {"eV": 0.47, "percent_on_the_guest": 2}, "lowest_empty_orbital": {"eV": 2.94, "percent_on_the_guest": 2}}, "0": {"is_settled": false, "nearest_atoms_Å": {"Cu": [1.92, 1.93, 1.95]}, "largest_move_of_a_host_atom_Å": 0.74, "the_cell's_moment_μB": 1, "moment_on_the_guest_μB": 0.12, "highest_filled_orbital": {"eV": 0.57, "percent_on_the_guest": 15}, "lowest_empty_orbital": {"eV": 2.75, "percent_on_the_guest": 2}}}}}, "structure": {"host": {"relaxed_in": "r²SCAN", "relaxed_by": "our DFT code", "origin_choice": 2, "cell": {"a": 4.247}, "sites": [["Cu", "4b", 0, 0, 0], ["O", "2a", 0.25, 0.25, 0.25]], "starting_structure": "a measured one from the Crystallography Open Database"}, "defect_in_r²SCAN": {"supercell_vectors_Å": [[0.0, -4.247, -8.493], [-8.493, 0.0, 4.247], [-4.247, 8.493, 0.0]], "the_16_nearest_atoms_from_the_guest_by_charge_Å": {"0": [["Cu", -0.77, 1.17, -1.1], ["Cu", -0.73, -1.19, 1.11], ["Cu", 1.18, 1.03, 1.0], ["Cu", 1.21, -1.02, -0.98], ["O", 2.51, 0.0, 0.04], ["Cu", -2.75, -1.06, -0.94], ["Cu", -2.76, 1.04, 1.14], ["Cu", -0.53, -1.01, -3.04], ["Cu", -0.48, 1.01, 3.09], ["O", -1.62, -2.06, -2.0], ["Cu", -0.52, -3.12, -0.97], ["Cu", -0.52, 3.16, 1.02], ["O", -1.59, 2.1, 2.1], ["O", -1.61, 2.34, -2.26], ["O", -1.51, -2.46, 2.22], ["Cu", 1.62, 1.1, -3.15]], "-1": [["Cu", -0.73, 1.2, -1.11], ["Cu", -0.66, -1.23, 1.12], ["Cu", 1.22, 0.97, 0.98], ["Cu", 1.27, -0.97, -0.93], ["O", 2.65, 0.01, 0.07], ["Cu", -2.7, -1.08, -0.92], ["Cu", -2.7, 1.06, 1.17], ["Cu", -0.5, -0.99, -3.03], ["O", -1.59, -2.07, -2.01], ["Cu", -0.44, 1.01, 3.11], ["Cu", -0.48, -3.13, -0.97], ["O", -1.53, 2.14, 2.11], ["Cu", -0.47, 3.19, 1.01], ["O", -1.55, 2.37, -2.27], ["O", -1.42, -2.51, 2.21], ["Cu", 1.7, 1.1, -3.13]]}}}, "notes": {"on all the methods": ["Charges from +3 to −3 were calculated, in a supercell of 54 atoms whose images lie 9.5 Å apart. There, at one mean-value k-point, away from Γ, VASP relaxed 91 defect structures with PBEsol, and then, with r²SCAN, the best at each charge that the defect held. A relaxation stops, often at its first step in the second functional, once it is predicted to gain under 4 meV more in the first or 8 meV in the second (16 after its first step), and that gain is counted. One that runs out of steps may have up to 50 meV left. The size correction (after Kumagai and Oba) uses a static permittivity of 9.2. Of the structures in PBEsol, 48 began from random places, at charges of +1, 0, −1 and −2, and ten of these came to no usable end. Where PBEsol left other forms near the best there, the lowest few were relaxed in r²SCAN too. Last, twelve in PBEsol began from the best structure of a nearby charge. That stage, with its finds carried to nearby charges, lowered the first supercell's own state by 0.07 eV at −2. Since the first supercell's size can decide between close structures, four more of them, at charges of 0, −1 and −2, were relaxed in r²SCAN in a larger one too. No clearly lower state came of that. After all that, three more structures were supplied, since other runs of ours suggested a lower state or a further stable charge. At 0 and −1 there were two that we had reached by relaxations, at this charge or others, from a structure that a separate search of ours by DFT had found for the same defect in another supercell. At −2 there was one that we had reached by relaxations, at this charge or others, from a starting structure with the guest in a host atom's place and that atom beside it. Each was relaxed in r²SCAN in the first supercell and, if it was sound there, in the larger one, which decides. That lowered r²SCAN's own state by 0.97 eV at 0, 1.10 eV at −1 and 0.84 eV at −2. Each form that we had reached so was also tried in PBEsol at any nearby charge where it seemed promising, and only the best were supplied. Its best at +3 was so far from stable in PBEsol that it was taken no further.", "But for what was supplied, only its likeliest places and some random ones were calculated, so a lower one may have been missed.", "A guest that takes a host atom's site, and leaves that atom between the others, can count as this defect too, but the search often misses such forms. The values aren't compared with those of the two as separate defects, which may cost less.", "Only the nearest neighbours are listed, so longer bonds may be left out.", "Every value leaves out spin–orbit coupling, which in r²SCAN narrows the host's gap by 0.09 eV (11%).", "The host was relaxed with its symmetry kept. On a coarser k-mesh that both codes took, VASP's gap with the supercell's PAW files differs from our DFT code's in HSE06 by +0.007 eV (+0.4%), and in DD-RSH-CAM by +0.018 eV (+0.8%).", "DD-RSH-CAM's share of exact exchange comes from the electronic permittivity in r²SCAN, and wasn't made self-consistent. Fitted to the screening in the random-phase approximation on r²SCAN's bands, its inverse range is 1.37 Å⁻¹.", "The search can still miss a lower structure. In 91 settled defects of a random sample, twelve further random starting structures at each charge that they held lowered the least energy at some Fermi level by over 0.1 eV in 11, in r²SCAN's first supercell. The median of those falls was 0.4 eV (17% of the gap), and the largest 1.9 eV. Counting unstable charges too, 27 of 424 states fell by over 0.1 eV. This record's values include no such further random structures.", "At a charge of −2, the stage with random starts replaced the search's earlier state, for a gain of under 0.5 eV. That earlier state may not have gone on to any larger supercell or hybrid, where it could be the lower. ", "To scale any error here, 0.1 eV is 4.9% of this crystal's gap in HSE06. The tests and other runs of ours that the methods' notes cite mostly used earlier builds of the programs."], "on r²SCAN": ["Aligned by the mean electrostatic potential, HSE06's valence-band top lies 0.82 eV below r²SCAN's, and its conduction-band bottom 0.42 eV above r²SCAN's, whose gap is 0.79 eV with the supercell's settings. Unless it is said below, a deep level stays put while those edges move, so its depth changes by that edge's shift.", "With r²SCAN, VASP also relaxed the states that are stable or nearly so in a larger supercell, of 120 atoms whose images lie 12.7 Å apart, and corrected them likewise. That changed their energies by +0.02 eV at +1, +0.04 eV at 0, +0.07 eV at −1 and 0.00 eV at −2. The results include those changes, while the structures and the relaxation that follows a capture are the first cell's. Any other charge takes the change of the nearest one that was repeated. Counting from the valence-band top, the first cell alone gave (0/−1) at 1.21 eV.", "No positive state was found to be stable in the gap (though the crossing (+1/0) lies only 0.02 eV inside the valence band).", "At a charge of −1, it has 4 Cu at 1.78 to 1.85 Å, and one O atom has moved 2.0 Å away from it. At a charge of 0, with one unpaired electron and 50% of the atoms' spin on two Cu and one O, it has 4 Cu at 1.78 to 1.86 Å, and one O atom has moved 2.0 Å away from it.", "From its element at 0 K, whatever else that would form, it costs 1.03 eV less.", "At a charge of −1 the defect can capture a hole from the valence-band top, which frees 1.24 eV. The atoms then move, by 1.9 amu^½ Å in mass-weighted distance. Any error in HSE06's gap passes into these energies. With the atoms held, the captured hole's level lies near its band as the supercell's own run has that, which needn't be at the edge from which these energies count. So it may be mixed with that band's states, which would weaken the forces, and the relaxation energy, the phonons' energy, the Huang–Rhys factor, the barrier and any emission aren't settled. In our tests of an earlier version of this method in GaN, emission peaks were 0.15 to 0.9 eV too low, or 4 to 26% of its gap.", "At a charge of −3 the search's last stage found a form 0.4 eV lower in PBEsol. It isn't counted, since it moved atoms too far out for this cell, may have distorted the crystal as a whole, or didn't settle in r²SCAN, so such a state isn't ruled out, and the energy and levels at that charge may be off by as much.", "These numbers aren't settled, and are only for information. With the Fermi level at the valence-band top, the formation energy came out at 10.35 eV at a charge of −3.", "N₂ is taken as no richer than at 1000 K and 1 bar, and all else is at 0 K.", "At a charge of +2, where it isn't stable, the last carriers may be the band's own, which only so small a cell holds near the defect.", "The chemical potentials rest on energies at 0 K in r²SCAN, by our DFT code, of the elements, the host and any competing phases, each relaxed within its symmetry and searched for lower magnetic states in small cells. Those phases were picked from lists of known and predicted crystals by earlier calculations and learned potentials' estimates, so one may have been missed. Unmeasured cells that seem to be only the host with a little of the guest weren't counted.", "Between the charges 0 and −1 this N's Bader charge changes by only 0.05 e, so the carriers that make that difference probably lie mostly on the host's atoms.", "At a charge of −1 and 0 it has pushed one O so far that it may have taken that atom's site, and left that atom as the interstitial. The two may then cost less apart."], "on HSE06": ["Our DFT code then relaxed the perfect cell and ten of the defect's structures in HSE06, on the same lattice. The perfect cell's atoms moved by up to 0.01 Å, which gained 0.01 eV, and the defect's structures were given the same moves beforehand. The valence-band top is the perfect cell's highest level, moved by HSE06's step from its k-point to the true top, and the gap of 2.0 eV is HSE06's by our DFT code.", "At each structure's end our DFT code searched for a lower electronic state, with the net spin free. The atoms were held in that search, so it can miss a state that is lower only once they have moved. At a charge of +1 the state that counts is that search's, with opposed moments and no net spin, and lies 0.04 eV below the state with two unpaired electrons from which the search began, which is part of its gain on relaxing. At a charge of −1 the state that counts is that search's, with opposed moments and no net spin, and lies 0.23 eV below the state with no net spin from which the search began, which is part of its gain on relaxing.", "Last, this hybrid relaxed the defect straight from each supplied structure. At 0, −1 and −2 that gave the state that counts, whose gain on relaxing is from there.", "With r²SCAN, VASP also relaxed the states that are stable or nearly so in a larger supercell, of 120 atoms whose images lie 12.7 Å apart, and corrected them likewise. That changed their energies by +0.02 eV at +1, +0.04 eV at 0, +0.07 eV at −1 and 0.00 eV at −2. HSE06 wasn't run in that cell, and its energies at those charges are given the same changes. Any other charge takes the change of the nearest one that was repeated.", "As the Fermi level rises through the gap, the defect's charge goes from +1 to 0, then −1. (+1/0) lies 0.13 eV above the valence-band top and 1.90 eV below the conduction-band bottom. (0/−1) lies 1.10 eV above the valence-band top and 0.94 eV below the conduction-band bottom.", "Counting from the valence-band top, the study from r²SCAN's energies, in the same gap, has (0/−1) at 1.24 eV.", "At a charge of −1, it has 4 Cu at 1.80 to 1.85 Å, and one O atom has moved 2.0 Å away from it. At a charge of 0, with one unpaired electron and 63% of the atoms' spin on three Cu, it has 4 Cu at 1.80 to 1.86 Å, and one O atom has moved 2.0 Å away from it. At a charge of +1, it has 4 Cu at 1.90 Å.", "In HSE06 some of the charge is in a band at a charge of +2, so that state is left out.", "The defect's own relaxation in HSE06 gained 0.10 eV at +1, 0.15 eV at 0, 0.28 eV at −1, 0.10 eV at −2 and 0.13 eV at −3.", "At a charge of −1 the defect can capture a hole from the valence-band top, which frees 1.10 eV. The atoms then move, by 1.7 amu^½ Å in mass-weighted distance, and give 0.18 eV to phonons, so the emission peaks at 0.92 eV. By the forces that set off that motion, the phonons' mean energy is 47 meV, and so the Huang–Rhys factor is 3.8. That makes the band 0.21 eV wide at half its height in the cold, and 0.25 eV at 300 K. The two states' parabolas cross 1.2 eV up, which is the classical barrier to capture without light. Any error in HSE06's gap passes into these energies. Stiff modes rule the phonons' mean energy, so the Huang–Rhys factor is a lower bound. This hybrid's light, as it's calculated here, wasn't checked against measurement.", "At a charge of −3 the search's last stage found a form 0.4 eV lower in PBEsol. It isn't counted, since it moved atoms too far out for this cell, may have distorted the crystal as a whole, or didn't settle in r²SCAN, so such a state isn't ruled out, and the energy and levels at that charge may be off by as much.", "At a charge of 0 it has in effect taken one O's site in the first supercell, so the atom without a site is the host's.", "At a charge of −1 it has pushed one O so far that it may have taken that atom's site, and left that atom as the interstitial. The two may then cost less apart."], "on DD-RSH-CAM": ["Our DFT code then relaxed the perfect cell and eleven of the defect's structures in DD-RSH-CAM, on the same lattice. The perfect cell's atoms moved by up to 0.01 Å, which gained 0.01 eV, and the defect's structures were given the same moves beforehand. The valence-band top is the perfect cell's highest level, moved by DD-RSH-CAM's step from its k-point to the true top, and the gap of 2.3 eV is DD-RSH-CAM's by our DFT code. DD-RSH-CAM's share of exact exchange falls from 100% at short range to 12% at long range, which is the inverse of the crystal's electronic permittivity, and is half way between at 0.3 Å. In our tests DD-RSH-CAM gives Cu₂O its measured gap, but makes those of CuCl, CuBr and CuI 0.5 to 0.8 eV too wide.", "A charge of +2 isn't counted, since its last carriers may belong to the host, and stay near the defect only in so small a cell. But it may be a real state of the defect.", "At each structure's end our DFT code searched for a lower electronic state, with the net spin held, since that search didn't finish in the perfect cell. The atoms were held in that search, so it can miss a state that is lower only once they have moved. For the states that count it found none more than 0.03 eV lower.", "At a charge of +1 the defect was also relaxed from the structure and spin that it has in HSE06, which gave no clearly lower state that it holds tightly. Last, this hybrid relaxed the defect straight from each supplied structure. At −1 that gave no clearly lower state that is counted. At 0 and −2 that came to no usable end.", "With r²SCAN, VASP also relaxed the states that are stable or nearly so in a larger supercell, of 120 atoms whose images lie 12.7 Å apart, and corrected them likewise. That changed their energies by +0.02 eV at +1, +0.04 eV at 0, +0.07 eV at −1 and 0.00 eV at −2. DD-RSH-CAM wasn't run in that cell, and its energies at those charges are given the same changes. Any other charge takes the change of the nearest one that was repeated. But the hybrid's state takes +0.03 eV at 0, +0.04 eV at −1 and −0.10 eV at −2 instead, which is r²SCAN's change for another of its structures or spins.", "As the Fermi level rises through the gap, the defect's charge seems to go from +2 to +1, then 0. (+2/+1) isn't settled, and came out 1.41 eV above the valence-band top and 0.93 eV below the conduction-band bottom. (+1/0) isn't settled, and came out 2.33 eV above the valence-band top and 0.01 eV below the conduction-band bottom. No negative state was found to be stable in the gap (though the crossing (0/−1) lies only 0.09 eV inside the conduction band).", "Counting from the valence-band top, the study from r²SCAN's energies, in HSE06's gap of 2.0 eV, has (0/−1) at 1.24 eV. That puts (0/−1) 0.80 eV below HSE06's conduction-band bottom.", "At a charge of 0, with one unpaired electron and 34% of the atoms' spin on three Cu, it has 4 Cu at 1.90 to 1.95 Å, and 3 O atoms have moved 0.6 to 0.7 Å off their sites. At a charge of +1, with two unpaired electrons and 35% of the atoms' spin on four Cu, it has 4 Cu at 1.89 Å. At a charge of +2, with one unpaired electron and 50% of the atoms' spin on eight Cu, it has 4 Cu at 1.89 Å.", "The defect's own relaxation in DD-RSH-CAM gained 0.35 eV at +2, 0.19 eV at +1, 0.39 eV at 0, 0.30 eV at −1, 0.35 eV at −2 and 0.31 eV at −3.", "The following capture's numbers are only for information, and aren't settled, since one of its two states isn't counted as stable. At a charge of +1 the defect can capture a hole from the valence-band top, which frees 1.41 eV. The atoms then move, by 1.7 amu^½ Å in mass-weighted distance, and give 0.34 eV to phonons, so the emission peaks at 1.06 eV. Of that relaxation, 0.33 eV is the correction for the cell's size, mostly for the ions' polarisation beyond it. The motion and its forces are only those within the cell. They relax too little within the cell for the phonons' energy to be told from noise, but by a classical estimate the band is 0.31 eV wide at half its height at 300 K. As it came, that energy is 101 meV, for a Huang–Rhys factor of 3.4, which is only for information. The two states' parabolas cross 0.82 eV up, which is the classical barrier to capture without light. Any error in DD-RSH-CAM's gap passes into these energies.", "At a charge of −3 the search's last stage found a form 0.4 eV lower in PBEsol. It isn't counted, since it moved atoms too far out for this cell, may have distorted the crystal as a whole, or didn't settle in r²SCAN, so such a state isn't ruled out, and the energy and levels at that charge may be off by as much."]}, "run_times": ["HSE06 single point, with a search for lower states, in our DFT code (54 atoms): 524 s on 8 vCPUs (Intel Xeon).", "HSE06 relaxation, with a search for lower states, in our DFT code, 9 runs (54 to 55 atoms): 206 to 6,283 s each on 8 vCPUs (AMD EPYC, Intel Xeon).", "HSE06 band edges of the host in our DFT code (6 atoms): 7 s on 16 vCPUs (AMD EPYC).", "DD-RSH-CAM single point, with a search for lower states, in our DFT code, 2 runs (54 to 55 atoms): 2,119 to 2,464 s each on 8 vCPUs (AMD EPYC, Intel Xeon).", "DD-RSH-CAM relaxation, with a search for lower states, in our DFT code, 10 runs (54 to 55 atoms): 387 to 10,071 s each on 8 vCPUs (AMD EPYC, Intel Xeon).", "DD-RSH-CAM band edges of the host in our DFT code (6 atoms): 8 s on 16 vCPUs (AMD EPYC).", "HSE06 relaxation, with a search for lower states, in our DFT code, 3 runs (55 atoms): 25 to 55 s each on one H100.", "HSE06 single point, with a search for lower states, in our DFT code (55 atoms): 20 s on one H100.", "DD-RSH-CAM relaxation, with a search for lower states, in our DFT code, 3 runs (55 atoms): 16 to 59 s each on one H100.", "HSE06 single point of a reference in our DFT code (2 atoms): 6 s on 8 vCPUs (AMD EPYC).", "r²SCAN single point, with a search for lower states, in our DFT code, 3 runs (54 to 55 atoms): 33 to 238 s each on 8 vCPUs (AMD EPYC, Intel Xeon).", "r²SCAN single point of a reference in our DFT code (2 atoms): 3 s on 8 vCPUs (AMD EPYC).", "G₀W₀ of the host in our DFT code (6 atoms): 28 s on 16 vCPUs (Intel Xeon).", "G₀W₀ of a doped supercell in our DFT code (55 atoms): 96 s on 16 vCPUs (AMD EPYC 9755)."]}